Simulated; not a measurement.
{"formula": "Ba3P2Se8", "space_group": "P2_1/c", "property": "point defect", "of": {"defect": "Na on Ba's site", "site": ["Ba", "4e", 0.4231, 0.516, 0.3271]}, "method": {"name": "HSE06 supercell at one k-point, with the atoms held where r²SCAN+rVV10 left them after a search in PBEsol, and corrected for its size", "program": "VASP 6.6.1, with our DFT code for the band gap and the permittivities, and pydefect 0.10.1 for the correction", "known_error": "Only two deep acceptors' levels were checked, which were 0.06 and 0.13 eV deeper than measured; it binds localised holes less deeply than our study in r²SCAN, by up to 2 eV in the widest gaps."}, "notes": ["Charges from +1 to −1 were calculated, in a supercell of 104 atoms whose images lie 13.8 Å apart. There, at one mean-value k-point, away from Γ, VASP relaxed 13 defect structures with PBEsol, and then, with r²SCAN+rVV10, the best at each charge that the defect held. A relaxation stops, often at its first step in the second functional, once it is predicted to gain under 4 meV more in the first or 8 meV in the second, and that gain is counted. One that runs out of steps may have up to 50 meV left. The size correction (after Kumagai and Oba) uses a static permittivity of 11.2 to 13.6 by axis. Of three sites it is on the one that is lowest at a charge of −1, by 0.11 and 0.15 eV in PBEsol. Its other charges were started only there, and on another site its levels may differ.", "This Na has no valence electron left to give once the defect's charge is −1, so at +1 the further holes are on the host's atoms. Only the nearest neighbours are listed, so longer bonds may be left out.", "The remaining notes are on the crystal's structure and ground state.", "The gap in r²SCAN+rVV10 is typically 20 to 30% too narrow, by our tests."], "caution": "Some of these results are doubtful; see the notes after them.", "structure": {"cell": {"a": 18.019, "b": 6.888, "c": 12.241, "beta": 89.69}, "sites": [["Ba", "4e", 0.0783, 0.0083, 0.1478], ["Ba", "4e", 0.2545, 0.0682, 0.4719], ["Ba", "4e", 0.4231, 0.516, 0.3271], ["P", "4e", 0.1389, 0.5459, 0.3326], ["P", "4e", 0.3619, 0.0206, 0.1673], ["Se", "4e", 0.0695, 0.716, 0.8975], ["Se", "4e", 0.0908, 0.2309, 0.8927], ["Se", "4e", 0.1248, 0.5472, 0.1537], ["Se", "4e", 0.2486, 0.5856, 0.409], ["Se", "4e", 0.2513, 0.1429, 0.2005], ["Se", "4e", 0.3781, 0.7345, 0.0913], ["Se", "4e", 0.4199, 0.0098, 0.326], ["Se", "4e", 0.421, 0.2345, 0.0646]], "relaxed_in": "r²SCAN+rVV10", "starting_structure": "a calculated one from the Materials Project"}, "values": {"host_band_gap_eV": 2.04, "stable_charges": null, "transition_levels": [{"charges": "+1/-1", "above_valence_band_eV": null, "below_conduction_band_eV": null}]}, "ground_state": {"method": "r²SCAN+rVV10", "program": "our DFT code", "energy_above_hull_meV_per_atom": 7, "magnetic_order": "none"}, "notes_on_the_results": {"notes": ["VASP then ran HSE06 on three of the defect's structures and on the perfect cell, with the atoms held. Those are the states that were stable in r²SCAN or might become so, and the hybrid hasn't tested any other charge. The valence-band top is the perfect cell's highest level, moved by r²SCAN's step from its k-point to the true top, and the gap of 2.0 eV is HSE06's by our DFT code.", "As the Fermi level rises through the gap, the defect's charge seems to go from +1 to −1. (+1/−1) isn't settled: at a charge of 0, the study in r²SCAN, with self-interaction taken out, traps its hole, and the hybrid binds it less than that study does, and by under 0.6 eV if at all, on a structure from that study. Whatever that state's energy, the charges +1 and −1 cross 0.30 eV above the valence-band top and 1.73 eV below the conduction-band bottom, so the acceptor level is at least that deep. The charge of +1 may not be stable at all, since the state at a charge of 0 may lie lower.", "Counting from the valence-band top, the study from r²SCAN+rVV10's energies, in the same gap, has (+1/0) unsettled at 0.12 eV; (0/−1) at 0.36 eV. That study's energy at a charge of 0 isn't plain r²SCAN's, whose self-interaction tends to spread a carrier. The trapped hole's energy is taken from its orbital, as calculated in the same structure without that carrier.", "At a charge of −1, it has 7 Se at 3.12 to 3.60 Å and 1 P at 4.03 Å, where Ba had 9 Se at 3.33 to 3.75 Å and 1 P at 3.88 Å (of which 2 Se are now 3.82 to 4.42 Å away), and lies 0.4 Å off the site. At a charge of +1, it has 8 Se at 2.95 to 3.68 Å and 1 P at 3.58 Å, where Ba had 9 Se at 3.33 to 3.75 Å and 1 P at 3.88 Å (of which 1 Se is now 4.13 Å away), and lies 0.6 Å off the site, and 2 Se atoms have moved 1.4 to 1.5 Å off their sites, and two Se have formed a bond of 2.61 Å.", "With self-interaction taken out, the study in r²SCAN traps a hole 0.36 eV from the valence-band top, at a charge of 0. Methods can differ by half an eV or more on such a carrier, even on one structure.", "These further numbers aren't settled. A state at a charge of 0 isn't counted, since a carrier is bound less than in r²SCAN with its self-interaction taken out. If it is counted, then by HSE06's own states, at +1, 0 and −1, the metastable (0/−1) lies 0.15 eV above the valence-band top.", "The remaining notes are on the crystal's structure and ground state.", "Learned potentials relaxed some other structures of this formula and put them higher, and DFT didn't calculate them, so one may still be lower."]}, "run_times": {"this_property": ["Our DFT code, r²SCAN single point, 2 runs (52 atoms): 12 s (8 k-points) and 31 s (30 k-points) on 16 vCPUs (AMD EPYC).", "Our DFT code, r²SCAN single point with band energies, 3 runs (52 atoms): from 19 s (8 k-points, bands at 5 k-points) to 51 s (8 k-points, bands at 32 k-points) on 16 vCPUs (AMD EPYC), summing to 1.7 min.", "Our DFT code, HSE06 single point (52 atoms, 4 k-points): 7.3 min on 32 vCPUs (AMD EPYC).", "Our DFT code, r²SCAN DFPT Γ-point phonons, permittivity and Born charges with their ground state (52 atoms, 12 k-points, further k-points of its own for the field's response): 15 min on 16 vCPUs (AMD EPYC).", "pydefect, finite-size charge corrections, 31 runs: 2 to 5 s each on 4 vCPUs, summing to 94 s.", "Its runs, timed or not, include those on the perfect crystal, and the semilocal search for the defect's structures."]}}